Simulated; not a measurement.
{"formula": "CeZnSbN", "space_group": "P4/nmm", "property": "refractive index and optical absorption", "method": {"name": "r²SCAN by independent particles, moved to HSE06's gap, without excitons, local fields, phonons or spin–orbit coupling", "program": "dft"}, "notes": ["Optical spectrum by independent particles, in the DFT code with r²SCAN, without excitons, local fields, phonons or spin–orbit coupling. Every transition is moved up by 0.22 eV, which makes the least direct gap 0.35 eV, as in HSE06. That is also its band gap.", "The remaining notes are on the crystal's structure and ground state.", "With spin–orbit coupling a gap in r²SCAN is usually too narrow, so it needn't be nearer the real one than the gap without."], "caution": "Some of these results are doubtful; see the notes after them.", "values": {"refractive_index_at_589_nm": null, "onset_of_direct_absorption_at_1_per_μm_eV": null}, "structure": {"origin_choice": 2, "cell": {"a": 4.111, "c": 9.586}, "sites": [["Ce", "2c", 0.25, 0.25, 0.3901], ["Zn", "2a", 0.75, 0.25, 0], ["Sb", "2c", 0.25, 0.25, 0.8161], ["N", "2b", 0.75, 0.25, 0.5]], "relaxed_in": "r²SCAN", "starting_structure": "a calculated one, made by putting other elements into a structure from the Materials Project or the Crystallography Open Database and relaxing it with the learned potential PET-OMat"}, "ground_state": {"method": "r²SCAN", "program": "dft", "energy_above_hull_meV_per_atom": 0, "magnetic_order": "none"}, "notes_on_the_results": {"notes": ["The unshifted direct gap is under 0.15 eV. The dipoles grow as one over that gap, and a shift doesn't shrink them, so the absorption near the edge can be far too high. So none of the figures in these notes is given as a value.", "The transition across r²SCAN's least direct gap, at Γ, is weak: its Kane energy 2|p|²/m is 0.03 eV, as a mean over polarisations (0.05 across c and 0.00 along c). Both ends of the gap are degenerate there, and the Kane energy is for one state at one end, summed over those at the other. If their numbers differ, that one state is at the end with fewer. The first one at that point whose mean Kane energy is 1 eV or more lies 1.95 eV higher.", "Averaged over polarisations, absorption reaches 1 per μm (10⁴ cm⁻¹) at 0.40 eV, which is 0.05 eV above the band gap of 0.35 eV, and 10 per μm at 0.68 eV. At 589 nm (2.10 eV) it is 41 per μm.", "Some polarisation reaches 1 per μm at 0.37 eV, and at 0.50 eV all of them do, a spread of 0.13 eV. By axis, it is first reached at 0.37 eV across c and 0.50 eV along c.", "Up to 7 eV, the mean ε₂, smoothed by 0.1 eV, has peaks of 17 at 0.8 eV, 17 at 1.5 eV, 19 at 2.3 eV and 19 at 4.5 eV.", "With the ions held, the mean permittivity is 25.69 in the static limit, for a long-wave index of 5.07 and a birefringence of 0.164. At 589 nm the mean refractive index is 4.32 (4.01 across c and 4.89 along c), with a birefringence of 0.884. That photon's energy lies above the direct gap, so the index there is the real part of a complex one, and can change fast with the wavelength. The mean index doesn't rise from 656 nm to 486, where it is 3.83 and 2.63, so it has no Abbe number.", "Sunlight (AM1.5G) offers 67.8 mA/cm² above the band gap of 0.35 eV, of which a film 500 nm thick on a mirror, with no reflection at its front, absorbs 67.2. With only the radiative loss of a perfect absorber with that gap, the film's efficiency would be 7.1%.", "The shift exceeds the gap that it corrects, so the strength of the absorption near the edge is uncertain. If p, d or f levels of Sb form a band edge, spin–orbit coupling mixes them, which can brighten a weak or forbidden transition, though not one that parity forbids, and can shrink the spread between polarisations. r²SCAN misplaces the f levels of Ce, so the transitions from or to them are unreliable.", "The remaining notes are on the crystal's structure and ground state.", "In r²SCAN, a gap as narrow as this crystal's is often half the real one, or less.", "Spin–orbit coupling takes the ground state's density of states at the Fermi level from 0.00 to 0.55 per eV per atom."], "on_the_method": {"known_error": "Our tests don't cover a spectrum that fails its checks."}}, "run_times": {"this_property": ["HSE06 single point with band energies, 4 runs (8 atoms, 147 k-points): from 78 s (bands at 5 k-points) to 3.3 min (bands at 7 k-points) on 16 vCPUs, summing to 8.3 min.", "HSE06 single point (8 atoms, 147 k-points): 42 s on 16 vCPUs (Intel Xeon).", "r²SCAN single point with independent-particle optics (8 atoms, 196 k-points, 98-point k-mesh for the optics, 100 bands, k·p interpolation between the k-points): 60 s on 4 vCPUs (Intel Xeon).", "r²SCAN single point with independent-particle optics (8 atoms, 196 k-points, 1 k-point for the optics, 35 empty bands): 21 s on 4 vCPUs (Intel Xeon).", "Together these used 2.5 vCPU-hours."]}}